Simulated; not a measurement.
{"formula": "Ba2AgCuTe2F2", "space_group": "P-4m2", "property": "spin–orbit splittings at the band edges", "method": {"name": "r²SCAN with spin–orbit coupling", "program": "dft", "known_error": "In our tests on 11 semiconductors with no atom heavier than tellurium, r²SCAN's split-off energies were typically 5% under the measured ones (in Carrier and Wei, arXiv:cond-mat/0403409), while its gaps are usually too narrow, and its spin splittings have had only one test against measurement (Sakano et al., arXiv:1205.3005)."}, "notes": ["The bands, and so the gap, were made self-consistent with spin–orbit coupling, with no atom moved.", "The remaining notes are on the crystal's structure and ground state.", "r²SCAN puts Cu's and Ag's filled d levels too high, so such a compound's gap is typically 0.6 to 1.1 eV too narrow, and can close.", "With spin–orbit coupling a gap in r²SCAN is usually too narrow, so it needn't be nearer the real one than the gap without."], "structure": {"cell": {"a": 4.499, "c": 9.533}, "sites": [["Ag", "1a", 0, 0, 0], ["Ba", "2g", 0, 0.5, 0.3493], ["Cu", "1b", 0.5, 0.5, 0], ["Te", "2g", 0, 0.5, 0.826], ["F", "1c", 0.5, 0.5, 0.5], ["F", "1d", 0, 0, 0.5]], "relaxed_in": "r²SCAN", "starting_structure": "a calculated one from the Open Quantum Materials Database"}, "values": {"r²SCAN_gap_without_the_coupling_eV": 1.77, "r²SCAN_gap_with_the_coupling_eV": 1.6, "valence_top_at": "Γ", "conduction_bottom_at": "Γ", "valence_spin_splitting_meV": 0, "valence_spin_splitting_coefficient_α_eV_Å": "under 0.05", "conduction_spin_splitting_meV": 0, "conduction_spin_splitting_coefficient_α_eV_Å": 0.11}, "ground_state": {"method": "r²SCAN", "program": "dft", "energy_above_hull_meV_per_atom": 22, "magnetic_order": "none"}, "notes_on_the_results": {"notes": ["Without the coupling, neither edge is a threefold level that lies clear of the other bands, so no split-off energy is given.", "Spins at the valence edge: the band's two branches lie within 1 meV of each other. Near Γ they have no splitting that is linear in k, or one with a coefficient under 0.05 eV Å. The fit gives about 0.009, which is too small to be resolved here.", "Spins at the conduction edge: the band's two branches lie within 1 meV of each other. Near Γ they part by 2αk, with a linear coefficient α of 0.11 eV Å across [0 0 1] and next to nothing along it. The spins turn the opposite way to k as k goes round the point, in Dresselhaus's pattern. Their component along any one axis makes up at most 50% of their squared length, with each direction of k weighted by its splitting squared. Rashba's pattern makes up 0% of the spins' squared length, with the same weights."]}, "run_times": {"this_property": ["r²SCAN+SOC single point with band energies (8 atoms, 75 k-points, with a search for the band edges over many further k-points): 22 s on 16 vCPUs (Intel Xeon)."]}}